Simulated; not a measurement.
{"formula": "PbCu6O2(SeO3)2Cl5", "space_group": "C2/m", "property": "magnetic ground state among collinear orders", "method": {"name": "r²SCAN+rVV10", "program": "dft", "known_error": "On insulators without a U in our tests, it told rightly whether a magnet has a net moment or is an antiferromagnet in 124 of 135, missed measured ordered moments by 0.4 μB on average, and gave an order to 9 of 22 that really have none. Its competing phases and elements may have used any of our builds. Put on one zero, their energies agreed within 0.13 meV per atom in nine of ten, but about one magnetic run in fifty ended in another state."}, "notes": ["The moments are spins alone, and a site's is that within a sphere whose radius is about 0.4 of its atom's shortest bond.", "A label such as Cu3 counts that element's sites, in the structure's order.", "The values with spin–orbit coupling rest on a further run, with no atom moved and the spins started along c. All the others leave it out.", "r²SCAN binds monovalent Cu in oxides too weakly against divalent Cu and the metal, by about 0.1 eV for each Cu atom in our test against measurement. So it makes Cu₂O unstable against CuO and Cu, though the real one is stable. r²SCAN binds monovalent Cu in halides too weakly against divalent Cu and the metal, by 0.3 to 0.5 eV for each Cu atom in our tests against measurement. So it makes the real CuCl, CuBr and CuI unstable, and halides with less Cu too stable.", "Without a U, the gap in r²SCAN+rVV10 of a compound with moments on an open d shell can be several times too narrow."], "caution": "Some of these results are doubtful; see the notes after them.", "values": {"magnetic_order": "antiferromagnetic", "kind_of_order_is_decided_in_this_method": true, "net_moment_μB_per_formula_unit": 0.0, "site_moments_μB": {"Cu3": [0.61, -0.61], "Cu4": [0.6, -0.6], "Cu5": [0.6, -0.6], "Cu6": [0.63, -0.63], "Cl2": [0.06, -0.06], "Cl3": [0.04, -0.04], "Cl4": [0.13, -0.13], "O2": [0.25, -0.25], "O4": [0.05, -0.05], "O6": [0.05, -0.05]}, "with_spin_orbit": {"sizes_of_spin_moments_μB": {"Cu": {"from": 0.0, "to": 0.63}, "O": {"from": 0.0, "to": 0.25}}}, "without_it_on_the_same_k_points": {"sizes_of_spin_moments_μB": {"Cu": {"from": 0.0, "to": 0.63}, "O": {"from": 0.0, "to": 0.25}}}, "list_of_orders": [{"order": "the ground state's order (spins opposed in none of the Cu6–Cu6 pairs at 2.97 Å, none of the Cu4–Cu5 pairs at 3.02 Å, all of the Cu4–Cu6 pairs at 3.03 Å and all of the Cu4–Cu4 pairs at 5.48 Å)", "energy_meV_per_magnetic_atom": -24}, {"order": "spins opposed in none of the Cu6–Cu6 pairs at 2.97 Å, none of the Cu4–Cu5 pairs at 3.02 Å, all of the Cu4–Cu6 pairs at 3.03 Å and none of the Cu4–Cu4 pairs at 5.48 Å", "energy_meV_per_magnetic_atom": -24}, {"order": "spins opposed in none of the Cu6–Cu6 pairs at 2.97 Å, all of the Cu4–Cu5 pairs at 3.02 Å, all of the Cu4–Cu6 pairs at 3.03 Å and all of the Cu4–Cu4 pairs at 5.48 Å", "energy_meV_per_magnetic_atom": -22}, {"order": "spins opposed in all of the Cu6–Cu6 pairs at 2.97 Å, none of the Cu4–Cu5 pairs at 3.02 Å, all of the Cu4–Cu6 pairs at 3.03 Å and half of the Cu4–Cu4 pairs at 5.48 Å", "energy_meV_per_magnetic_atom": -20}, {"order": "parallel spins", "energy_meV_per_magnetic_atom": 0}]}, "structure": {"cell": {"a": 18.282, "b": 6.058, "c": 15.342, "beta": 119.24}, "sites": [["Pb", "4i", 0.2079, 0, 0.3611], ["Cu", "2a", 0, 0, 0], ["Cu", "2d", 0, 0.5, 0.5], ["Cu", "4i", 0.0681, 0, 0.4652], ["Cu", "4i", 0.3478, 0, 0.1634], ["Cu", "4i", 0.4391, 0, 0.0448], ["Cu", "8j", 0.0136, 0.2463, 0.2568], ["Se", "4i", 0.1302, 0, 0.7094], ["Se", "4i", 0.3556, 0, 0.7994], ["Cl", "4i", 0.0638, 0, 0.9185], ["Cl", "4i", 0.2122, 0, 0.5595], ["Cl", "4i", 0.234, 0, 0.1811], ["Cl", "4i", 0.3005, 0, 0.9915], ["Cl", "4i", 0.413, 0, 0.5522], ["O", "4i", 0.0544, 0, 0.5839], ["O", "4i", 0.0686, 0, 0.342], ["O", "4i", 0.4397, 0, 0.9183], ["O", "4i", 0.4589, 0, 0.1775], ["O", "8j", 0.0948, 0.2203, 0.746], ["O", "8j", 0.1176, 0.2836, 0.2506]], "relaxed_in": "r²SCAN+rVV10", "starting_structure": "a measured one from the Crystallography Open Database"}, "ground_state": {"method": "r²SCAN+rVV10", "program": "dft", "energy_above_hull_meV_per_atom": 16}, "notes_on_the_results": {"notes": ["By their coarse meshes of k-points, the list's energies can be several meV off.", "Spins are parallel out to 3.01 Å, and opposed in all of the Cu4–Cu6 pairs at 3.06 Å and in none of the Cu6–Cu6 pairs at 3.07 Å. The spins form (001) layers 0.9 to 2.8 Å apart, two up and two down.", "This is the lowest state found from 61 collinear starts. The list's distances and energies, per magnetic atom, are from rougher runs with fewer k-points, on the structure relaxed from parallel spins. With the two compared states relaxed and with the full k-points, this state lies 27 meV per magnetic atom below parallel spins. The list leaves out further states, from −22 up. The atoms that count as magnetic here are 5/6 of the Cu.", "The ground state's band edges weren't searched for again with spin–orbit coupling, so its gap with that may be too wide."]}}